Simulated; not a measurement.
{"formula": "AgTaO3", "space_group": "R-3", "property": "lattice thermal conductivity", "of": {"temperature_K": 300}, "method": {"name": "the phonons' Boltzmann equation by relaxation times, with three-phonon and isotope scattering, and wave-like tunnelling between branches, on forces from r²SCAN", "program": "The DFT code and phono3py 4.13, with our own scripts for the force constants", "known_error": "In our tests near 300 K, some in PBEsol, crystals that were too anharmonic for this method or had imaginary modes came out at 0.3 to 4 times the measured value."}, "notes": ["The crystal is taken as perfectly ordered, and any mixing of its elements on one kind of site, as in a solid solution, would usually lower the conductivity, and greatly if their masses differ widely.", "Wavevectors q are in the reciprocal axes of the conventional cell.", "The values leave out spin–orbit coupling.", "The remaining notes are on the crystal's structure and ground state.", "r²SCAN puts Cu's and Ag's filled d levels too high, so such a compound's gap is typically 0.8 to 1.5 eV too narrow, and can close."], "caution": "Some of these results are doubtful; see the notes after them.", "values": {"conductivity_W_per_m_K": null}, "structure": {"cell": {"a": 5.355, "c": 16.424}, "sites": [["Ag", "6c", 0, 0, 0.1397], ["Ta", "6c", 0, 0, 0.3454], ["O", "18f", 0.0099, 0.3972, 0.9323]], "relaxed_in": "r²SCAN", "starting_structure": "a calculated one from the Open Quantum Materials Database"}, "ground_state": {"method": "r²SCAN", "program": "dft", "energy_above_hull_meV_per_atom": 23, "magnetic_order": "none"}, "notes_on_the_results": {"notes": ["The conductivity isn't settled, since the fitted force constants give imaginary phonons, among them a long sound wave of 2i cm⁻¹ at q = (0, 0, 1/3) (in the Brillouin zone of R-3), moving the atoms mostly perpendicular to c, with 54% of its kinetic energy on Ta, 31% on Ag and 14% on O, which may be the fit's error or a real instability.", "With the imaginary modes simply left out, phono3py gives 2.1 W/(m K) at 300 K, as a mean over directions, with principal values from 1.1 to 2.7. That is by relaxation times and tunnelling, and without four-phonon scattering. It may be far off, and counts as no value. In our test in DFT, five real crystals with modes of up to 110i cm⁻¹ came out at 0.3 to 1.9 times their measured conductivities.", "A separate calculation of its harmonic spectrum, by frozen waves, found no imaginary mode at its own wavevectors.", "The remaining notes are on the crystal's structure and ground state.", "The crystal lies 23 meV per atom above another structure of this formula, one from the Materials Project in space group R-3c."]}, "run_times": {"this_property": ["Drawing of randomly displaced supercells: 2 s on 4 vCPUs (Intel Xeon).", "r²SCAN single point, 12 runs (50 atoms): from 5 s to 20 s (both of those: 2×2×2 k-mesh) on 16 vCPUs, summing to 2.2 min.", "r²SCAN single point, 134 runs: from 10 s (30 atoms, 6 k-points) to 51 s (40 atoms, 12 k-points) on 4 vCPUs (Intel Xeon), summing to 52 min.", "r²SCAN DFPT permittivity and Born charges with their ground state (10 atoms, 100 k-points, further k-points of its own for the field's response): 12 s on 16 vCPUs (Intel Xeon).", "phono3py, harmonic phonons, after a fit of force constants to given forces (10 atoms, 1,089 q-points): 49 s on 16 vCPUs (AMD EPYC).", "phono3py, phonon Boltzmann transport by relaxation times with three-phonon scattering, after a fit of force constants to given forces (10 atoms, 1,089 q-points): 3.1 min on 16 vCPUs (AMD EPYC).", "Together these used 5.2 vCPU-hours."]}}